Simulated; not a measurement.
{"property": "core-level binding energies and their shifts (XPS)", "surface": "bare W(110)", "species": "H (hydrogen atom), adsorbed whole. It is bonded to 3 W of the surface, in a hollow with no atom of the next layer beneath it.", "structure_from": "r²SCAN+rVV10 in our DFT code relaxed it, after a search with a learned potential. It's the lowest structure found in which the adsorbate stays whole, and its reactions, which may lead lower, weren't searched for. In that functional it lies at -3.22 eV from the clean slab and the free adsorbate.", "series": ["Core levels after adsorption of single atoms on bare W(110), changing the element", "Core levels after adsorption of H on the close-packed faces of bare metals, changing the metal", "Core levels after adsorption of H on the metals, nitrides and oxides that meet in selective deposition, changing the surface"], "slab": "The slab was cut from the bulk crystal, with 4 atomic layers. The lowest 2 are held at the bulk's places. Here its cell has 64 W and H in all, on 1.13 nm², which makes 0.88 of the added species per nm².", "definition": "A binding energy is the energy that takes one electron out of that atom's core shell, with the other electrons relaxed and the nuclei held, as in the main line of an X-ray photoelectron spectrum (XPS). It counts from the Fermi level. For a shift from a gas, the clean face's work function is added. A shift is this line less the other, so that a positive one is a higher binding energy. Its initial-state part is the change in the depth of the shell's Kohn–Sham level without a hole, and its final-state part is the rest, which is negative where the hole is better screened. Satellites, multiplets and vibrations are left out.", "method": "Plane-wave PAW DFT in VASP 6.6.1, in r²SCAN, RPBE and PBEsol, all on that one structure, with a cutoff of 450 eV, real-space projectors, Gaussian smearing of 0.15 eV, a Γ-centred 3×3 mesh, and the Coulomb kernel cut off across the vacuum. The PAW files are W_sv_GW and H. Each energy is the difference of two self-consistent total energies, with and without the hole (ΔSCF). The hole is spherical and has no spin, and the rest of the core is frozen. The runs have no spin. The electron goes to the Fermi level. Our own classical correction, for a charge and its mirror image with the calculated dipole, takes out the repulsion of the hole's periodic images. Charges are Bader's, from critic2, and count the hole's own. They're only a rough guide to a shift, since a hole makes its atom's basin swell, and the border between two atoms of one element moves easily. So a species' gain of Bader electrons overstates what the hole draws from the slab, most of all where its atom is bonded to the surface. A bond here is a distance within about 0.4 Å of the sum of two covalent radii.", "scale": "The calculation gives only differences, so each functional is made to match one measured line of each element, which no shift depends on: W 4f7/2 at 31.4 eV from the Fermi level in tungsten (as given by the X-Ray Data Booklet).", "known_errors": "Our lab check was on faces of metals, clean and with atoms or small molecules. r²SCAN missed 19 measured shifts of the substrate's own top atoms by 0.07 eV on average, or 20% of their mean size (RPBE by 0.06 eV and PBEsol by 0.06 eV), and by 0.1 at most, and had the right sign in 15 of the 15 of 0.2 eV or more. It missed 34 binding energies by 0.20 eV on average, or 0.05% (RPBE by 0.26 eV and PBEsol by 0.27 eV), and by 0.7 at most. In a change of those from one species or surface to another it missed by 0.29 eV, or 23% of the changes' mean size. That met our own marks. It had no case like this one, with such a species on this sort of substrate, so these values' errors may be larger. On the molecules by which we chose the PAW files, r²SCAN's shifts differed on average from those of all-electron PySCF, whose whole core relaxes, by 0.07 eV for W (1%; 4 molecules; 0.03 eV in the final-state part alone). In tests on Al, Cu or Ru, a line moved by 0.02 eV on average and 0.07 at most with the holes twice as far apart, at the same coverage (6 holes, in PBEsol); by 0.01 eV on average and 0.02 at most with a finer k-mesh (6 holes, in PBEsol); by 0.04 eV on average and 0.14 at most with a cutoff of 600 eV and exact projectors (6 holes, in r²SCAN). At the top of a tall species the holes' distance moved one by 0.11 eV. No thicker slab of a metal was tested. No shift of a surface species from a free molecule was checked against measurements, and such a one also has the error of the face's vacuum level. The lines are for this coverage, and include the field of the species in the other cells. In three PBEsol tests outside metals, a quarter of the coverage moved a line by 0.14 to 0.37 eV, or 14 to 27% of the species' change to the vacuum level. A line also depends on its structure: bonds 0.02 Å shorter moved one molecule's Hf 4f by 0.22 eV.", "substrate": {"about": "Its own lines are of a hole in a supercell of 64 atoms of the bulk crystal, at the slab's calculated lattice. The scales' crystals have lattices of their own, so even a pure metal's line can differ a little from the one that sets its scale.", "binding_energy_eV": {"W 4f7/2": {"r²SCAN": 31.39, "RPBE": 31.39, "PBEsol": 31.39}}, "clean_face's_work_function_eV": {"r²SCAN": 4.92, "RPBE": 4.68, "PBEsol": 4.92}, "work_function_with_the_species_in_r²SCAN_eV": 4.88}, "lines": [{"line": "W 4f7/2", "atom": "W1", "which_is": "surface W bonded to H and 10 W", "atoms_like_it_with_itself": 3, "bond_lengths_ang": {"H": [2.04], "W": "2.69 to 3.17"}, "height_over_the_clean_face's_outermost_heavy_atom_ang": 0.0, "binding_energy_eV": {"r²SCAN": 31.23, "RPBE": 31.23, "PBEsol": 31.24}, "shifts": [{"from": "the substrate's own line", "eV": {"r²SCAN": -0.16, "RPBE": -0.16, "PBEsol": -0.15}, "initial-state_part_in_r²SCAN_eV": 0.02, "final-state_part_in_r²SCAN_eV": -0.18}], "in_r²SCAN": {"bader_charge_without_and_with_the_hole_e": [0.08, -0.49], "range_of_the_like_atoms'_initial-state_shifts_from_this_one_eV": [-0.07, 0.0], "correction_for_the_hole's_images_already_included_eV": 0.0}}], "agreement_of_the_functionals": {"shifts_whose_sign_they_agree_on": 1, "shifts_whose_sign_they_disagree_on": 0, "their_mean_span": "0.01 eV, or 6% of the shifts' mean size"}, "clean_face's_top_atoms'_binding_energies_in_r²SCAN_eV": ["W bonded to 10 W, 0.0 Å deep: 31.16", "W bonded to 14 W, 2.2 Å deep: 31.40"], "structure": {"about": "In Å, with z along the outward normal. The atoms with lines are numbered, and the rest of the species and the slab's nearest atoms follow.", "cell_ang": [[10.951, 0.0, 0.0], [-3.65, 10.325, 0.0], [0.0, 0.0, 18.0]], "atoms": ["W1 0.00 0.00 0.00", "H -1.48 -0.89 1.08", "W 0.90 1.29 -2.18", "W -0.93 -1.29 -2.18", "W 2.72 0.00 -0.02", "W -0.93 2.59 -0.02", "W 0.92 -2.59 -0.02", "W -2.77 0.02 -0.01", "W 1.81 -1.29 -2.18", "W -1.84 1.30 -2.18", "W 1.81 2.58 -0.02", "W -1.83 -2.59 0.00"]}, "run_times": ["the ground state of a slab in VASP, in PBEsol and then RPBE and then r²SCAN (65 atoms): 5,611 s on 16 vCPUs (AMD EPYC).", "a core hole of a slab in VASP, in PBEsol and then RPBE and then r²SCAN (65 atoms): 8,315 s on 16 vCPUs (Intel Xeon)."]}